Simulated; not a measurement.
{"formula": "BaGa4Se7", "space_group": "Pc", "property": "relaxed structure and ground state", "method": {"name": "PBE", "program": "dft", "in_general": "The crystal is relaxed with density functional theory in a plane-wave PAW code, using PBE, a GGA functional, with spin. DFT starts from a learned potential's guess (PET-MAD or PET-OMat) where that lies near the starting structure, and from the starting structure too where the guess goes far. A few collinear magnetic orders are tried wherever a moment survives, and the relaxation keeps the starting symmetry unless such an order lowers it. All this is at 0 K, for perfectly ordered crystals, without zero-point energy, spin–orbit coupling, a Hubbard U or long-range dispersion forces."}, "structure": {"cell": {"a": 7.763, "b": 6.659, "c": 15.067, "beta": 120.88}, "sites": [["Ba", "2a", 0, 0.139, 0], ["Ga", "2a", 0.0744, 0.3577, 0.3216], ["Ga", "2a", 0.3314, 0.1226, 0.8262], ["Ga", "2a", 0.5528, 0.3491, 0.3035], ["Ga", "2a", 0.5679, 0.4735, 0.045], ["Se", "2a", 0.2373, 0.4196, 0.5042], ["Se", "2a", 0.2353, 0.4635, 0.7395], ["Se", "2a", 0.4557, 0.0247, 0.2223], ["Se", "2a", 0.5749, 0.1205, 0.0094], ["Se", "2a", 0.7442, 0.4654, 0.7377], ["Se", "2a", 0.7789, 0.3655, 0.4881], ["Se", "2a", 1.0031, -0.0076, 0.779]], "relaxed_in": "PBE", "starting_structure": "a measured one from the Crystallography Open Database", "before_relaxation": {"space_group": "Pc", "cell": {"a": 7.625, "b": 6.511, "c": 14.702, "beta": 121.24}, "sites": [["Ba", "2a", 0, 0.1465, 0], ["Ga", "2a", 0.0712, 0.3417, 0.3184], ["Ga", "2a", 0.3265, 0.1368, 0.8212], ["Ga", "2a", 0.5567, 0.3341, 0.3055], ["Ga", "2a", 0.5639, 0.4928, 0.0464], ["Se", "2a", 0.2354, 0.3901, 0.5042], ["Se", "2a", 0.2345, 0.4822, 0.7367], ["Se", "2a", 0.4666, 0.008, 0.2231], ["Se", "2a", 0.558, 0.1367, 0.0075], ["Se", "2a", 0.747, 0.4693, 0.7423], ["Se", "2a", 0.7815, 0.3494, 0.4932], ["Se", "2a", 0.9936, 0.0052, 0.7657]]}}, "values": {"volume_Å3_per_atom": 27.85, "density_g_per_cm3": 4.81, "formation_energy_eV_per_atom": -0.88, "band_gap_eV": 1.51, "least_direct_gap_eV": 1.51, "magnetic_order": "none"}, "measured": ["Measured at 93 K: a = 7.625 Å, b = 6.511 Å, c = 14.702 Å and β = 121.24° (Yao et al., Inorganic Chemistry, 2010; COD 4316718). The relaxed volume is 7.1% larger. In the measured cell, the relaxed fractional coordinates put every atom within 0.20 Å of its measured place."], "notes_on_the_results": {"notes": ["Relaxed BaGa₄Se₇: space group Pc, 24 atoms in the primitive cell, 27.85 Å³ per atom, 4.81 g/cm³", "Neighbours: Ba has 9 Se at 3.38 to 4.14 Å [3 more Se at 4.28 to 4.39 Å]. Ga1, Ga2, Ga3 and Ga4 have 4 Se at 2.40 to 2.53 Å [GaSe₄ tetrahedron, angles 97 to 126°]. Se1 has 2 Ga at 2.40 and 2.42 Å (102° apart) and 2 Ba at 3.45 and 4.14 Å. Se2 and Se5 have 3 Ga at 2.47 to 2.53 Å and 1 Ba at 4.03 to 4.07 Å. Se3, Se4 and Se7 have 2 Ga at 2.41 to 2.43 Å (99 to 102° apart) and 1 Ba at 3.38 to 3.49 Å. Se6 has 2 Ga at 2.41 and 2.45 Å (102° apart) and 2 Ba at 3.68 and 3.73 Å. The shortest Ga–Ga distance is 3.67 Å.", "Formation energy: −0.880 eV per atom, from bcc Ba (space group Im-3m), α-Ga (space group Cmce) and trigonal Se (space group P3_121).", "Magnetism: no moments survive from a start with parallel spins.", "Band gap (PBE): 1.51 eV, direct, at Γ."]}, "run_times": {"this_calculation": ["The learned potential PET-MAD, first guess at the structure, which DFT may not use (24 atoms): 13 s on 4 vCPUs (AMD EPYC).", "PBE single point (24 atoms, 18 k-points, spin-polarised): 70 s on 4 vCPUs (Intel Xeon).", "PBE single point (24 atoms, 60 k-points): 37 s on 16 vCPUs (AMD EPYC).", "PBE relaxation (24 atoms, 18 k-points, 7 steps): 29 s on 16 vCPUs (Intel Xeon).", "PBE single point with band energies (24 atoms, 18 k-points, bands at 44 k-points): 27 s on 16 vCPUs (AMD EPYC).", "PBE single point with band energies (24 atoms, 18 k-points, bands at 5 k-points): 1.7 min on 4 vCPUs (Intel Xeon).", "Together these used 37 vCPU-minutes."]}}